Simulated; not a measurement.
{"formula": "RaCdOSe", "space_group": "P6_3mc", "property": "spin–orbit splittings at the band edges", "method": {"name": "r²SCAN with spin–orbit coupling", "program": "dft", "known_error": "In our tests on 11 semiconductors with no atom heavier than tellurium, r²SCAN's split-off energies were typically 5% under the measured ones (in Carrier and Wei, arXiv:cond-mat/0403409), while its gaps are usually too narrow, and its spin splittings have had only one test against measurement (Sakano et al., arXiv:1205.3005)."}, "notes": ["The bands, and so the gap, were made self-consistent with spin–orbit coupling, with no atom moved.", "Coordinates of k are in the reciprocal axes of the conventional cell.", "The remaining notes are on the crystal's structure and ground state.", "Nearly all the compounds of Ra from which the hull is built are copies of like elements' compounds, so a missing competing phase is likelier than usual.", "The gap of an oxide of Zn, Cd, In or tetravalent Sn in r²SCAN+rVV10 is often half the real one.", "With spin–orbit coupling a gap in r²SCAN+rVV10 is usually too narrow, so it needn't be nearer the real one than the gap without."], "values": {"r²SCAN_gap_without_the_coupling_eV": 1.9, "r²SCAN_gap_with_the_coupling_eV": 1.67, "valence_top_at": "H", "conduction_bottom_at": "near k = (0.01, 0, 0)", "valence_spin_splitting_meV": 0, "conduction_spin_splitting_meV": 5, "conduction_spin_splitting_coefficient_α_eV_Å": 0.33}, "structure": {"cell": {"a": 4.368, "c": 12.751}, "sites": [["Ra", "2b", "1/3", "2/3", 0], ["Cd", "2a", 0, 0, 0.2251], ["O", "2a", 0, 0, 0.0593], ["Se", "2b", "1/3", "2/3", 0.2997]], "relaxed_in": "r²SCAN+rVV10", "starting_structure": "a guess, made by putting other elements into another crystal's structure, with its cell estimated from like compounds, by learned potentials and a fit to DFT's volumes"}, "ground_state": {"method": "r²SCAN+rVV10", "program": "dft", "energy_above_hull_meV_per_atom": 0, "magnetic_order": "none"}, "notes_on_the_results": {"notes": ["Without the coupling, neither edge is a threefold level that lies clear of the other bands, so no split-off energy is given.", "Spins at the valence edge: the band's two branches lie within 1 meV of each other. The edge is a valley away from the k-points at which time reversal makes them meet, so it has no linear coefficient.", "Spins at the conduction edge: the band's two branches lie 5.0 meV apart. The edge lies 0.007 Å⁻¹ from Γ, where time reversal makes them meet, and 1.2 meV lower than the band there. Near Γ they part by 2αk, with a linear coefficient α of 0.33 eV Å across [0 0 1] and next to nothing along it. The spins circle round the point at right angles to k, in Rashba's pattern. Their component along any one axis makes up at most 50% of their squared length, with each direction of k weighted by its splitting squared. Rashba's pattern makes up 100% of the spins' squared length, with the same weights."]}, "run_times": {"this_property": ["r²SCAN single point, 2 runs (8 atoms): 8 s (54 k-points) and 27 s (243 k-points) on 4 vCPUs (Intel Xeon).", "r²SCAN single point with band energies, 2 runs (8 atoms, 54 k-points): 23 s (bands at 21 k-points) and 30 s (bands at 49 k-points) on 4 vCPUs (Intel Xeon).", "r²SCAN+SOC single point with band energies (8 atoms, 54 k-points, with a search for the band edges over many further k-points): 2.1 min on 16 vCPUs (Intel Xeon).", "Together these used 40 vCPU-minutes."]}}